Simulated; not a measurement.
{"formula": "K5CmO5", "space_group": "C2/m", "property": "relaxed structure and formation energy", "method": {"name": "r²SCAN", "program": "dft", "known_error": "On compounds of Pa to Cm in our tests, with or without rVV10, it missed over 50 measured formation enthalpies by 0.07 to 0.08 eV per atom and 147 volumes by 2.2% on average."}, "notes": ["DFT took every step of the relaxation. No distortion of lower symmetry was looked for, except any that an order of spins or orbitals brings, so the crystal may be unstable against one.", "The values with spin–orbit coupling rest on a further run, with no atom moved and the spins started along c. All the others leave it out. With Pa to Cm we haven't tested the coupling's effect on the formation energy against measurement, and it can differ much between functionals and between programs.", "The hull is built from a list of measured and predicted phases of these elements, in the same method. Most of those were relaxed by a learned potential and then loosely by DFT, which in a few left the potential's cell as it was.", "In our tests the cohesive energies of Th to Cm missed by up to 1 eV per atom.", "The density takes Cm's mass number as 247.", "A label such as K1 counts that element's sites, in the structure's order.", "The formation energy is relative to bcc K, antiferromagnetic distorted double hcp Cm and O₂ molecules.", "Our list of phases has no other structure of this formula, so none was compared.", "Nearly all the compounds of Cm from which the hull is built are copies of like elements' compounds, so a missing competing phase is likelier than usual.", "A partly filled 5f shell has several states in r²SCAN, and a calculation can end in one that is up to 0.1 eV per atom above the lowest, with another gap and another ranking of the magnetic orders.", "The moments on curium are the spins alone, without the orbital moment, which opposes the spin and is usually as large or larger. The real moments on curium, and their order, may be quite different, or they may vanish.", "Curium has no stable isotope, so this crystal is radioactive.", "r²SCAN can choose the wrong magnetic order, or give one to a crystal that really has none."], "structure": {"cell": {"a": 12.085, "b": 5.108, "c": 7.242, "beta": 109.86}, "sites": [["K", "2a", 0, 0, 0], ["K", "4i", 0.3066, 0, 0.1934], ["K", "4i", 0.3304, 0, 0.6573], ["Cm", "2c", 0, 0, 0.5], ["O", "2d", 0, 0.5, 0.5], ["O", "4i", 0.1274, 0, 0.3649], ["O", "4i", 0.1343, 0, 0.7803]], "relaxed_in": "r²SCAN", "before_relaxation": {"source": "a guess, made by putting other elements into a known structure and scaling its cell", "space_group": "C2/m", "cell": {"a": 12.055, "b": 4.868, "c": 7.152, "beta": 109}, "sites": [["K", "2a", 0, 0, 0], ["K", "4i", 0.3065, 0, 0.1843], ["K", "4i", 0.3228, 0, 0.6498], ["Cm", "2c", 0, 0, 0.5], ["O", "2d", 0, 0.5, 0.5], ["O", "4i", 0.1251, 0, 0.3594], ["O", "4i", 0.1319, 0, 0.7759]]}}, "values": {"formation_energy_eV_per_atom": -1.791, "energy_above_hull_meV_per_atom": 0, "cohesive_energy_eV_per_atom": 3.81, "band_gap_eV": 0.69, "gap_is_direct": true, "least_direct_gap_eV": 0.69, "density_g_per_cm3": 4.13, "volume_Å3_per_atom": 19.11, "magnetic_order": "antiferromagnetic", "kind_of_order_is_decided_in_this_method": true, "net_moment_μB_per_formula_unit": 0.0, "formation_energy_with_spin_orbit_eV_per_atom": -1.825, "band_gap_with_spin_orbit_eV": 0.74, "dimensions_of_bonding": 3, "is_polar": false, "nearest_neighbours_Å": {"Cm–O": 2.09, "K–O": 2.57}, "neighbours": {"K1": "4 O (2 at 2.57 and 2 at 2.63 Å) [KO₄, flat, with angles of 70, 110 and 180°]", "K2": "5 O at 2.62 to 3.01 Å [distorted KO₅ square pyramid]", "K3": "5 O at 2.62 to 2.80 Å", "Cm": "6 O (2 at 2.09, 2 at 2.13 and 2 at 2.55 Å) [CmO₆ octahedron, uneven bonds]", "O1": "2 Cm at 2.55 Å and 4 K (2 at 2.62 and 2 at 2.66 Å)", "O2 and O3": "1 Cm at 2.09 to 2.13 Å and 5 K at 2.57 to 3.01 Å"}, "shortest_distances_of_other_pairs_Å": {"K–K": 3.27, "K–Cm": 3.62}, "lowest_mixture_of_other_formulas": [{"formula": "K4CmO5", "space_group": "P-1", "share_of_atoms": 0.455, "formation_energy_eV_per_atom": -1.86, "structure_is_by_analogy": true}, {"formula": "K2O", "space_group": "Fm-3m", "share_of_atoms": 0.273, "formation_energy_eV_per_atom": -1.167, "structure_is_from": "the Materials Project"}, {"formula": "K2CmO3", "space_group": "C2/m", "share_of_atoms": 0.273, "formation_energy_eV_per_atom": -2.291, "structure_is_by_analogy": true}], "energy_above_that_mixture_meV_per_atom": -3}, "notes_on_the_results": {"notes": ["Through its 6 O, Cm shares corners with 2 Cm (Cm–O–Cm 180°). That count leaves out K.", "Its gap is called direct or indirect in the zone of the magnetic cell, which is twice as large as the crystal's primitive cell and folds its bands. r²SCAN puts the filled 5f levels of curium too high and the empty ones too low, so the real gap may be much wider than r²SCAN's, as it was by 1.5 to 2 eV in our tests of three dioxides."]}, "run_times": {"relaxation_and_ground_state": ["r²SCAN single point, 5 runs (11 atoms, spin-polarised): from 36 s (50 k-points) to 51 s (96 k-points, light settings) on 4 vCPUs (Intel Xeon), summing to 3.4 min.", "r²SCAN single point, 14 runs (spin-polarised): from 15 s to 1.7 min (both of those: 22 atoms, 50 k-points, light settings) on 16 vCPUs (Intel Xeon), summing to 11 min.", "r²SCAN relaxation (11 atoms, 96 k-points, spin-polarised, 7 steps): 1.8 min on 16 vCPUs (Intel Xeon).", "r²SCAN single point with band energies, 3 runs (22 atoms, spin-polarised): from 18 s (36 k-points, bands at 12 k-points) to 2.6 min (120 k-points, bands at 148 k-points) on 16 vCPUs (Intel Xeon), summing to 4.3 min.", "r²SCAN+SOC single point with band energies (22 atoms, 36 k-points, bands at 12 k-points): 12 min on 16 vCPUs (Intel Xeon).", "Together these used 7.8 vCPU-hours."]}}